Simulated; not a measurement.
{"formula": "Pt3Ga2Sn", "space_group": "P2_1/m", "property": "plasma frequency and Fermi velocity", "method": {"name": "r²SCAN", "program": "The DFT code and BoltzTraP2 26.3.1", "known_error": "In our tests on 28 metals, its plasma frequencies missed the measured ones by 13% in the median and were mostly too high, most of all in the magnets Fe and FeSn, at 1.7 and 2.6 times the measured."}, "notes": ["BoltzTraP2 interpolated the bands from 1887 irreducible k-points. The sums over the Fermi surface are at 300 K, without spin–orbit coupling. The plasma frequency is Drude's, unscreened. All electrons are taken to have one mean free path λ, which isn't calculated. Correlations that make electrons heavier are left out."], "structure": {"cell": {"a": 6.434, "b": 4.085, "c": 8.288, "beta": 93.32}, "sites": [["Pt", "2e", 0.1798, 0.25, 0.1835], ["Pt", "2e", 0.2003, 0.25, 0.8417], ["Pt", "2e", 0.2657, 0.25, 0.5129], ["Ga", "2e", 0.8074, 0.25, 0.9837], ["Ga", "2e", 0.9019, 0.25, 0.6245], ["Sn", "2e", 0.5762, 0.25, 0.2911]], "relaxed_in": "r²SCAN", "starting_structure": "a calculated one from the Alexandria database"}, "values": {"plasma_frequency_eV": 5.11, "rms_fermi_velocity_1e5_m_per_s": 8.4, "resistivity_times_mean_free_path_1e-16_ohm_m2": 16.5, "lowest_plasma_frequency_eV": 3.62, "highest_plasma_frequency_eV": 6.74, "resistivity_times_mean_free_path_along_best_axis_1e-16_ohm_m2": 9.77, "resistivity_times_mean_free_path_along_worst_axis_1e-16_ohm_m2": 31.5}, "ground_state": {"method": "r²SCAN", "program": "dft", "energy_above_hull_meV_per_atom": 84, "magnetic_order": "none"}, "notes_on_the_results": {"notes": ["The plasma frequency is 6.74 eV along b, 4.46 at 5° from the normal to the bc plane and 3.62 at 5° from c, with a root mean square of 5.11. On their own k-mesh, these sums have 0.26 states per eV and atom at the Fermi level.", "The resistivity times λ is 9.77 × 10⁻¹⁶ Ω m² along b, 21.1 normal to the bc plane and 31.5 along c, with a harmonic mean of 16.5."]}, "run_times": {"this_property": ["r²SCAN single point with band energies, 8 runs (12 atoms, 200 k-points): from 15 s (bands at 267 k-points) to 67 s (bands at 702 k-points) on 16 vCPUs (Intel Xeon), summing to 4.5 min.", "BoltzTraP2, band interpolation and Boltzmann transport, 4 runs (12 atoms, 8 bands): from 5 s (99 irreducible k-points) to 16 s (1,887 irreducible k-points) on 4 vCPUs (AMD EPYC), summing to 35 s.", "Together these used 75 vCPU-minutes."]}}